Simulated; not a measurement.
{"formula": "C5H8O7P2S2", "space_group": "C2/c", "property": "effective masses", "method": {"name": "r²SCAN+rVV10 without spin–orbit coupling or phonons, as the bare bands' conductivity masses, averaged over each edge's carriers at 300 K", "program": "The DFT code and BoltzTraP2 26.3.1"}, "notes": ["A carrier's mass is the harmonic mean over directions.", "The distance to the next band is the least at one k-point, among the states within 0.1 eV of the edge.", "Coordinates of k are in the reciprocal axes of the conventional cell.", "The remaining notes are on the crystal's structure and ground state.", "In a crystal of molecules, the gap in r²SCAN+rVV10 was typically 35 to 45% narrower than by G₀W₀ in our tests."], "values": {"electron_mass_mₑ": 11, "electron_masses_by_direction_mₑ": {"at 3° from c": 4.8, "along b": 21, "at 3° from the normal to the bc plane": 47}, "electron_density_of_states_mass_mₑ": 13, "effective_density_of_conduction_states_at_300_K_per_cm3": 1.1e+21, "conduction_bottom_at": "zone-boundary point k = (0.5, 0.5, 0)", "distance_to_the_next_conduction_band_eV": 0.03, "hole_mass_mₑ": 3.2, "hole_masses_by_direction_mₑ": {"at 3° from c": 1.6, "at 3° from the normal to the bc plane": 4.2, "along b": 12}, "hole_density_of_states_mass_mₑ": 3.4, "effective_density_of_valence_states_at_300_K_per_cm3": 1.6e+20, "valence_top_at": "Γ", "distance_to_the_next_valence_band_eV": 0.3}, "structure": {"cell": {"a": 14.963, "b": 8.085, "c": 8.348, "beta": 99.57}, "sites": [["C", "4e", 0, 0.1814, 0.25], ["C", "8f", 0.0376, 0.1337, 0.8073], ["C", "8f", 0.0826, 0.2853, 0.8856], ["H", "8f", 0.034, 0.3866, 0.8827], ["H", "8f", 0.1104, 0.2625, 1.0132], ["H", "8f", 0.1716, 0.4227, 0.5285], ["H", "8f", 0.2399, 0.3513, 0.274], ["P", "8f", 0.1756, 0.3612, 0.7958], ["O", "4e", 0, 0.3313, 0.25], ["O", "8f", 0.1351, 0.3832, 0.6136], ["O", "8f", 0.2118, 0.482, 0.3822], ["O", "8f", 0.2473, 0.2695, 0.184], ["S", "8f", 0.083, 0.0578, 0.3712]], "relaxed_in": "r²SCAN+rVV10", "starting_structure": "a measured one from the Crystallography Open Database"}, "ground_state": {"method": "r²SCAN+rVV10", "program": "dft", "energy_above_hull_meV_per_atom": 113, "magnetic_order": "none"}, "notes_on_the_results": {"on_the_method": {"known_error": "We have no test on crystals of molecules or on bands as narrow as its electrons' and holes', whose masses depend strongly on the functional, and whose real carriers often hop as small polarons."}}, "run_times": {"this_property": ["r²SCAN+rVV10 single point with band energies, 6 runs (48 atoms, 3×3×3 k-mesh): from 8 s (bands at 1 k-point) to 58 s (bands at 320 k-points) on 16 vCPUs, summing to 3.3 min.", "BoltzTraP2, band interpolation and Boltzmann transport (48 atoms, 6 bands, 529 irreducible k-points): 4 s on 4 vCPUs (Intel Xeon).", "Together these used 53 vCPU-minutes."]}}